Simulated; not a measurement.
{"formula": "InN", "space_group": "P6_3mc", "property": "a dopant's or impurity's charge states, levels and formation energy", "of": {"defect": "Co on In's site"}, "series": ["Guests on In's site in InN (P6_3mc)", "Co on In's site in different crystals"], "results": {"r²SCAN": {"method": {"name": "r²SCAN supercell at one k-point, searched from several starting structures in PBEsol, corrected for its size, and set against HSE06's band edges, with the energies of the states that are stable or nearly so from a larger supercell of 140 atoms at four k-points", "program": "VASP 6.6.1 for the supercells and the alignment of the band edges, and our DFT code for the host's permittivities, gap in HSE06 and competing phases, with our own scripts for the search, the relaxations and the size correction", "known_error": "As it's run here, against 45 measured levels of 3d metals on a site (19 in Si or Ge), this method was 0.21 eV off on average, or 17% of the gap (101% at worst), and mostly too high, where guessing mid-gap is 24% off. Any that it didn't find in the gap (8) count as at its edge. That missed our pass mark, since it often mistook the change from one guest to another. As it's run here, 30 levels of 3d metals were 0.19 eV from measured ones on average, or 22% of their mean depth, and mostly too high. Any that it didn't find in the gap (1) count as at its edge. For impurities of all sorts it missed our pass mark in Ge, since it lacked over a fifth of the levels and it often mistook the change from one guest to another: 29 levels were 24% of the gap off on average, and mostly too high. The tests of the method as it's run here weren't blind: the calculation, and our rules for which values count, were refined after results on those cases had been seen, though nothing was fitted to them. With earlier builds and no larger supercell, a blind test passed our mark on 28 levels of Ti to Cu, nearly all in tetrahedral semiconductors, whose depths were 0.18 eV from measured ones on average (21% of the mean depth), though both in gaps of over 3.5 eV were 0.8 eV too high. Formation energies were checked only for 8 interstitial 3d metals in Si, and were 0.43 eV (16%) from measured ones on average, and mostly too low.", "formation_energies": "They are VASP's, all lowered by 0.01 eV, which is our DFT code's difference from it on single points at a charge of +1, each with its own elements. That is because VASP's PAW files here are lighter."}, "values": {"host_band_gap_in_HSE06_eV": 0.68, "stable_charges": [2, 1, 0], "further_charges_may_be_stable": true, "transition_levels": [{"charges": "+2/+1", "above_valence_band_eV": 0.25, "below_conduction_band_eV": 0.43}, {"charges": "+1/0", "above_valence_band_eV": null, "below_conduction_band_eV": null}], "formation_energy_with_fermi_level_at_valence_band_top_eV": {"+2": 0.86, "+1": 1.11, "0": null}, "formation_energy_with_fermi_level_in_mid_gap_eV": 1.45, "growth_for_these_energies": {"chemical_potentials_from_elements_at_0_K_eV": {"Co": -0.07, "In": 0.0}, "in_equilibrium_with": ["elemental In", "solid CoIn₃ from the Materials Project"]}, "unpaired_electrons": {"+2": 0, "+1": 5}}, "bader_charges": {"method": "Bader's partition of r²SCAN's density in our DFT code, on VASP's structures and spins, in units of e. They are usually much smaller than formal charges.", "by_the_cell's_charge": {"+2": {"guest": 1.31, "atom_that_it_replaces": 1.55, "nearest_neighbours": [{"element": "N", "count": 4, "mean_charge": -1.3, "in_the_perfect_crystal": -1.55}]}, "+1": {"guest": 1.45, "atom_that_it_replaces": 1.55, "nearest_neighbours": [{"element": "N", "count": 4, "mean_charge": -1.43, "in_the_perfect_crystal": -1.55}]}}}, "second_code": {"method": "Our DFT code repeated the stable states in r²SCAN as single points on VASP's structures and spins, with its own PAW files and its own energies of the elements. It then searched each for a lower electronic state, with the spin free and the atoms held. The structures, the band edges, any change in a larger supercell and any hydrogen-like estimate are taken from the first calculation, so those aren't checked.", "levels_above_valence_band": {"(+2/+1)": {"VASP_eV": 0.25, "dft_eV": 0.25, "difference_as_percent_of_the_gap": 0.1}}, "formation_energy_from_the_elements_in_mid_gap": {"VASP_eV": 1.38, "dft_eV": 1.37, "difference_as_percent": -0.7}, "search_by_charge": {"+2": "It found no state more than 0.05 eV lower.", "+1": "It found no state more than 0.05 eV lower."}}}, "HSE06": {"method": {"name": "HSE06 supercell at one k-point, with the atoms relaxed from where r²SCAN left them after a search in PBEsol, and also from where the other hybrid did, and corrected for its size, with r²SCAN's changes of energy in a larger supercell of 140 atoms at four k-points", "program": "Our DFT code, after the semilocal runs in VASP 6.6.1, with our own scripts for the search, the relaxations and the size correction", "known_error": "As it's run here, against 45 measured levels of 3d metals on a site (19 in Si or Ge), this method was 0.18 eV off on average, or 16% of the gap (101% at worst), where guessing mid-gap is 24% off. Any that it didn't find in the gap (7) count as at its edge. That missed our pass mark, since it often mistook the change from one guest to another. As it's run here, 30 levels of 3d metals were 0.18 eV from measured ones on average, or 21% of their mean depth. Any that it didn't find in the gap (5) count as at its edge. For impurities of all sorts it missed our pass mark in Ge, since it lacked over a fifth of the levels and it often mistook the change from one guest to another: 30 levels were 24% of the gap off on average, and mostly too high. The tests of the method as it's run here weren't blind: the calculation, and our rules for which values count, were refined after results on those cases had been seen, though nothing was fitted to them."}, "values": {"host_band_gap_eV": 0.68, "stable_charges": [1, 0], "transition_levels": [{"charges": "+1/0", "above_valence_band_eV": 0.08, "below_conduction_band_eV": 0.59}]}}, "DD-RSH-CAM": {"method": {"name": "DD-RSH-CAM supercell at one k-point, with the atoms relaxed from where r²SCAN left them after a search in PBEsol, and also from where the other hybrid did, and corrected for its size, with r²SCAN's changes of energy in a larger supercell of 140 atoms at four k-points", "program": "Our DFT code, after the semilocal runs in VASP 6.6.1, with our own scripts for the search, the relaxations and the size correction", "known_error": "As it's run here, against 42 measured levels of 3d metals on a site (19 in Si or Ge), this method was 0.23 eV off on average, or 19% of the gap (89% at worst), where guessing mid-gap is 24% off. Any that it didn't find in the gap (7) count as at its edge. That missed our pass mark, since it often mistook the change from one guest to another. It gave no value for 3 more. As it's run here, 27 levels of 3d metals were 0.44 eV from measured ones on average, or 51% of their mean depth. We count that as a miss. Any that it didn't find in the gap (7) count as at its edge. It gave no value for 3 more, which may be the harder ones. For impurities of all sorts it missed our pass mark in Ge, since it lacked over a fifth of the levels and it often mistook the change from one guest to another: 30 levels were 23% of the gap off on average, and mostly too high. The tests of the method as it's run here weren't blind: the calculation, and our rules for which values count, were refined after results on those cases had been seen, though nothing was fitted to them."}, "values": {"host_band_gap_eV": 0.68, "stable_charges": [0], "transition_levels": []}}}, "agreement": "The functionals r²SCAN, HSE06 and DD-RSH-CAM disagree on whether this defect can turn positive (a donor level): in r²SCAN it is stable at a charge of +2, +1 and 0; in HSE06 at +1 and 0; in DD-RSH-CAM at 0. A level counts here however deep it is, and needn't dope the crystal. Further charges may be stable in r²SCAN. No level has a value in two of them. Levels that aren't settled in r²SCAN are left out of this comparison, and may differ more. These results aren't independent: the hybrids start from r²SCAN's structures and spins, or from each other's, and try no other charge, and r²SCAN takes HSE06's band edges. At a charge of +1 the two hybrids ended in different structures. Each tried the other's only where its notes say so, and no value of r²SCAN's comes from either.", "formation_energy_from_the_elements_in_mid_gap": {"about": "The guest comes from its element at 0 K, and any atom that it replaces returns to its own, so no compound limits their chemical potentials. The Fermi level is in the middle of HSE06's gap, and each method has its own lowest charge there. The elements have r²SCAN's structures and magnetic orders in each method, but for weak moments and moves worth under 0.05 eV, and any change that r²SCAN found in a larger supercell is added in each. Unless it's noted otherwise, the r²SCAN and rev-vdW-DF2 values are VASP's, shifted by our DFT code's difference from it on single points in r²SCAN. The HSE06 value comes from the same code and supercells as its levels, with no dispersion forces. The rev-vdW-DF2 value comes from single points in VASP on r²SCAN's structures and spins, at each charge within 0.5 eV of the lowest in r²SCAN. HSE06's and rev-vdW-DF2's formation energies haven't been checked against measurements. The charge in mid-gap is +1 in r²SCAN, 0 in HSE06, +2 in rev-vdW-DF2. HSE06's value rests on elemental Co, and a hybrid is poorly suited to a magnetic metal.", "r²SCAN": {"program": "VASP, shifted towards our DFT code", "charge": 1, "energy_eV": 1.37}, "HSE06": {"program": "our DFT code", "charge": 0, "energy_eV": 1.09, "by_charge_with_fermi_level_at_valence_band_top_eV": {"+1": 1.01, "0": 1.09}}, "rev-vdW-DF2": {"program": "VASP, shifted towards our DFT code", "charge": 2, "energy_eV": 0.99}, "agreement": {"on_the_sign": "they agree", "spread_eV": 0.38, "spread_as_percent_of_the_mean_size": 33}}, "explaining_quantities": {"about": "These are for the first supercell, and the charges that came out stable, except those whose energy is only an estimate. Each functional relaxes from the last one's structure, and stops once it's predicted to gain under 8 meV more (16 in r²SCAN, after its first step), so distances may be a few hundredths of an Å off its own minimum, or still the last one's. One k-point can split bonds that should be equal, by as much as 6% for a soft centre in a narrow gap, and so a splitting of that size doesn't show a real distortion. A guest's move off its site may be false too. Orbitals are Kohn–Sham ones at the supercell's one k-point, which misses the band edges, and count from that functional's own valence-band top with no correction for the cell's charge, so they aren't transition levels. The nearest atoms needn't all be bonded.", "host_band_edges_on_r²SCAN's_structure_with_the_mean_potentials_aligned": {"r²SCAN": {"valence_band_top_eV": 0.0, "conduction_band_bottom_eV": 0.08}, "HSE06": {"valence_band_top_eV": -0.49, "conduction_band_bottom_eV": 0.19}}, "host_static_permittivity_in_HSE06_principal_values": [12.0, 12.0, 13.5], "r²SCAN": {"moments_and_shares": "within VASP's atomic spheres", "nearest_atoms_of_the_replaced_atom_Å": {"N": [2.16, 2.16, 2.16, 2.17]}, "by_charge": {"+2": {"nearest_atoms_Å": {"N": [1.81, 1.83, 1.83, 1.83]}, "guest_off_its_site_Å": 0.01, "largest_move_of_a_host_atom_Å": 0.36, "the_cell's_moment_μB": 0, "highest_filled_orbital": {"eV": -0.2, "percent_on_the_guest": 4}, "lowest_empty_orbital": {"eV": 0.62, "percent_on_the_guest": 45}}, "+1": {"nearest_atoms_Å": {"N": [1.91, 1.93, 1.93, 1.95]}, "guest_off_its_site_Å": 0.02, "largest_move_of_a_host_atom_Å": 0.25, "the_cell's_moment_μB": 5, "moment_on_the_guest_μB": 2.97, "highest_filled_orbital": {"eV": -0.11, "percent_on_the_guest": 6}, "lowest_empty_orbital": {"eV": 0.5, "percent_on_the_guest": 73}}}}, "HSE06": {"moments_and_shares": "Hirshfeld's and Voronoi's, in our DFT code", "nearest_atoms_of_the_replaced_atom_Å": {"N": [2.16, 2.16, 2.16, 2.17]}, "by_charge": {"+1": {"nearest_atoms_Å": {"N": [1.92, 1.94, 1.94, 1.96]}, "guest_off_its_site_Å": 0.01, "largest_move_of_a_host_atom_Å": 0.24, "the_cell's_moment_μB": 5, "moment_on_the_guest_μB": 3.15, "highest_filled_orbital": {"eV": -0.2, "percent_on_the_guest": 1}, "lowest_empty_orbital": {"eV": 1.58, "percent_on_the_guest": 29}}, "0": {"nearest_atoms_Å": {"N": [1.98, 1.99, 1.99, 1.99]}, "guest_off_its_site_Å": 0.01, "largest_move_of_a_host_atom_Å": 0.19, "the_cell's_moment_μB": 4, "moment_on_the_guest_μB": 3.02, "highest_filled_orbital": {"eV": -0.11, "percent_on_the_guest": 3}, "lowest_empty_orbital": {"eV": 1.89, "percent_on_the_guest": 8}}}}, "DD-RSH-CAM": {"moments_and_shares": "Hirshfeld's and Voronoi's, in our DFT code", "nearest_atoms_of_the_replaced_atom_Å": {"N": [2.16, 2.16, 2.16, 2.17]}, "by_charge": {"0": {"nearest_atoms_Å": {"N": [1.99, 1.99, 1.99, 1.99]}, "guest_off_its_site_Å": 0.01, "largest_move_of_a_host_atom_Å": 0.18, "the_cell's_moment_μB": 4, "moment_on_the_guest_μB": 3.3, "highest_filled_orbital": {"eV": -0.17, "percent_on_the_guest": 1}, "lowest_empty_orbital": {"eV": 2.12, "percent_on_the_guest": 3}}}}}, "structure": {"host": {"relaxed_in": "r²SCAN", "relaxed_by": "our DFT code", "cell": {"a": 3.547, "c": 5.722}, "sites": [["In", "2b", "1/3", "2/3", 0], ["N", "2b", "1/3", "2/3", 0.3794]], "starting_structure": "a measured one from the Crystallography Open Database"}, "defect_in_r²SCAN": {"supercell_vectors_Å": [[10.642, 0.0, 0.0], [5.321, 9.217, 0.0], [0.0, 0.0, 11.444]], "the_16_nearest_atoms_from_the_guest_by_charge_Å": {"+2": [["N", 0.01, 0.0, 1.81], ["N", 1.51, -0.85, -0.58], ["N", 0.01, 1.74, -0.59], ["N", -1.5, -0.87, -0.58], ["In", 0.0, 2.05, 2.79], ["In", -1.78, -1.03, 2.79], ["In", 1.78, -1.03, 2.79], ["In", 0.0, 1.99, -2.85], ["In", 1.73, -1.0, -2.85], ["In", -1.73, -1.01, -2.85], ["In", -3.53, 0.04, 0.01], ["In", -1.73, -3.08, 0.01], ["In", -1.79, 3.05, 0.0], ["In", 1.74, -3.08, 0.01], ["In", 1.81, 3.04, 0.0], ["In", 3.54, 0.04, 0.01]], "+1": [["N", -0.01, -0.01, 1.91], ["N", 1.58, -0.9, -0.62], ["N", 0.01, 1.82, -0.63], ["N", -1.6, -0.92, -0.62], ["In", -0.01, 2.04, 2.8], ["In", 1.76, -1.03, 2.79], ["In", -1.78, -1.03, 2.8], ["In", 1.74, -1.01, -2.85], ["In", -0.01, 2.01, -2.85], ["In", -1.75, -1.01, -2.85], ["In", -1.75, -3.06, -0.02], ["In", 3.53, 0.02, -0.02], ["In", 1.78, 3.05, -0.02], ["In", -1.78, 3.05, -0.02], ["In", 1.75, -3.06, -0.02], ["In", -3.53, 0.02, -0.02]]}}}, "notes": {"on all the methods": ["Charges from +2 to −2 were calculated, in a supercell of 72 atoms whose images lie 10.6 Å apart. There, at one mean-value k-point, away from Γ, VASP relaxed 47 defect structures with PBEsol, and then, with r²SCAN, the best at each charge that the defect held. A relaxation stops, often at its first step in the second functional, once it is predicted to gain under 4 meV more in the first or 8 meV in the second (16 after its first step), and that gain is counted. One that runs out of steps may have up to 50 meV left. The size correction (after Kumagai and Oba) uses a static permittivity of 12.0 to 13.5 by axis, from our DFT code's perturbation theory with HSE06. That permittivity may not be converged. Of the structures in PBEsol, 20 began from random distortions, at charges of +2, +1 and 0. Where PBEsol left other forms near the best there, the lowest few were relaxed in r²SCAN too. That stage found no clearly lower state that is counted.", "An electron that might trap itself beside it wasn't sought.", "Only the nearest neighbours are listed, so longer bonds may be left out.", "Every value leaves out spin–orbit coupling.", "The host was relaxed with its symmetry kept. On a coarser k-mesh that both codes took, VASP's gap with the supercell's PAW files differs from our DFT code's in HSE06 by −0.010 eV (−1.4%), and in DD-RSH-CAM by +0.002 eV (+0.3%).", "DD-RSH-CAM's share of exact exchange comes from the electronic permittivity in HSE06, since r²SCAN nearly closes the gap, and wasn't made self-consistent. Fitted to the screening in the random-phase approximation on r²SCAN's bands, its inverse range is 1.35 Å⁻¹.", "The search can still miss a lower structure. In 91 settled defects of a random sample, twelve further random starting structures at each charge that they held lowered the least energy at some Fermi level by over 0.1 eV in 11, in r²SCAN's first supercell. The median of those falls was 0.4 eV (17% of the gap), and the largest 1.9 eV. Counting unstable charges too, 27 of 424 states fell by over 0.1 eV. This record's values include no such further random structures.", "To scale any error here, 0.1 eV is 15% of this crystal's gap in HSE06. The tests and other runs of ours that the methods' notes cite mostly used earlier builds of the programs."], "on r²SCAN": ["Aligned by the mean electrostatic potential, HSE06's valence-band top lies 0.49 eV below r²SCAN's, and its conduction-band bottom 0.11 eV above r²SCAN's, whose gap is 0.08 eV with the supercell's settings. Unless it is said below, a deep level stays put while those edges move, so its depth changes by that edge's shift.", "With r²SCAN, VASP also relaxed the states that are stable or nearly so in a larger supercell, of 140 atoms whose images lie 13.6 Å apart, and corrected them likewise. That changed their energies by −0.14 eV at +2, −0.04 eV at +1 and 0.00 eV at 0. In that cell they and the perfect crystal were last relaxed with four k-points in place of one, which by itself changed their energies by up to 0.02 eV. The results include those changes, while the structures are the first cell's. Any other charge takes the change of the nearest one that was repeated. Counting from the valence-band top, the first cell alone gave (+2/+1) at 0.15 eV; (+1/0) at 0.66 eV.", "The level (+1/0) isn't given: a further electron may well be held like the one before it, but this method can't show how deeply. It isn't known whether the defect can turn negative.", "At a charge of +1, with five unpaired electrons and 66% of the atoms' spin on one Co, it has 4 N at 1.91 to 1.95 Å, where In had 4 N at 2.16 Å. At a charge of +2, it has 4 N at 1.83 Å, where In had 4 N at 2.16 Å.", "By these energies the crystal can't form from N₂ at 1000 K and 1 bar (−1.03 eV for N), so the growth that needs the least of that gas is taken, whether or not it is the best.", "Where Co has a partly filled d or f shell, its levels are less sure, since r²SCAN misplaces such a shell. That near the valence-band top, and at so high a charge, (+2/+1) may not lie in the gap at all, given the error of the correction for the cell's size.", "These further numbers aren't settled. By r²SCAN's own states, at +2, +1, 0, −1 and −2, (+1/0) lies 0.03 eV inside the conduction band.", "These numbers aren't settled, and are only for information. With the Fermi level at the valence-band top, the formation energy came out at 1.78 eV or less at a charge of 0. A bound isn't a run's energy, but that of the next charge with a weakly bound carrier added.", "With the Fermi level at the valence-band top, the formation energy is 3.32 eV at a charge of −1. By these runs that charge is never stable, and in a larger cell the defect may not keep it.", "No formation energy is given at a charge of −2, where the spin that lay lowest in PBEsol had some of its charge in a band, so that the one that was kept may be an excited state.", "The level (+2/+1) lies inside r²SCAN's own valence band, and would leave the gap if it moved with that edge to HSE06's.", "The chemical potentials rest on energies at 0 K in r²SCAN, by our DFT code, of the elements, the host and any competing phases, each relaxed within its symmetry and searched for lower magnetic states in small cells. Those phases were picked from lists of known and predicted crystals by earlier calculations and learned potentials' estimates, so one may have been missed. Unmeasured cells that seem to be only the host with a little of the guest weren't counted."], "on HSE06": ["Our DFT code then relaxed the perfect cell and ten of the defect's structures in HSE06, on the same lattice. The perfect cell's atoms hardly moved. The valence-band top and the gap of 0.68 eV are HSE06's by our DFT code for the crystal's own cell, whose atoms were relaxed likewise, but on a k-mesh and with its symmetry kept. That hardly changed the gap.", "At each structure's end our DFT code searched for a lower electronic state, with the net spin free. The atoms were held in that search, so it can miss a state that is lower only once they have moved. At a charge of −2 it found a state 2.18 eV lower, with a net moment of 2.0 μB, which isn't counted, since a carrier is in a band or a wide orbital there, which gains too much by exchange with itself in so small a cell.", "At a charge of +1 the defect was also relaxed from the structure and spin that it has in DD-RSH-CAM, which gave no clearly lower state that it holds tightly.", "With r²SCAN, VASP also relaxed the states that are stable or nearly so in a larger supercell, of 140 atoms whose images lie 13.6 Å apart, and corrected them likewise. That changed their energies by −0.14 eV at +2, −0.04 eV at +1 and 0.00 eV at 0. In that cell they and the perfect crystal were last relaxed with four k-points in place of one, which by itself changed their energies by up to 0.02 eV. HSE06 wasn't run in that cell, and its energies at those charges are given the same changes. Any other charge takes the change of the nearest one that was repeated.", "As the Fermi level rises through the gap, the defect's charge goes from +1 to 0. (+1/0) lies 0.08 eV above the valence-band top and 0.59 eV below the conduction-band bottom. No negative state was found to be stable in the gap (though the crossing (0/−1) lies only 0.42 eV inside the conduction band).", "Counting from the valence-band top, the study from r²SCAN's energies, in the same gap, has (+2/+1) at 0.25 eV; (+1/0) not settled.", "At a charge of 0, with four unpaired electrons and 75% of the atoms' spin on one Co, it has 4 N at 1.99 Å, where In had 4 N at 2.16 Å. At a charge of +1, with five unpaired electrons and 63% of the atoms' spin on one Co, it has 4 N at 1.92 to 1.96 Å, where In had 4 N at 2.16 Å.", "The defect's own relaxation in HSE06 gained 0.01 eV at +2, 0.01 eV at +1, 0.04 eV at 0, 0.05 eV at −1 and 0.15 eV at −2.", "Where Co has a partly filled d or f shell, its levels are less sure, since its starting structures and spins come from semilocal functionals, and a hybrid too can misplace such a shell.", "The level (+1/0) lies so near the valence-band top that the charge +1 may not be stable.", "The search can miss holes that are trapped on separate anions, and the hybrid was given a further start for them only where its notes say so, on one choice of atoms. So a state with several holes may lie lower than any here, by some tenths of an eV or more, which would move or add levels on the valence band's side."], "on DD-RSH-CAM": ["Our DFT code then relaxed the perfect cell and ten of the defect's structures in DD-RSH-CAM, on the same lattice. The perfect cell's atoms hardly moved. The valence-band top and the gap of 0.68 eV are DD-RSH-CAM's by our DFT code for the crystal's own cell, whose atoms were relaxed likewise, but on a k-mesh and with its symmetry kept. That hardly changed the gap. DD-RSH-CAM's share of exact exchange falls from 100% at short range to 14% at long range, which is the inverse of the crystal's electronic permittivity, and is half way between at 0.4 Å.", "At each structure's end our DFT code searched for a lower electronic state, with the net spin free. The atoms were held in that search, so it can miss a state that is lower only once they have moved. At a charge of +2 it found a state 1.38 eV lower, with a net moment of 4.0 μB, which isn't counted, since a carrier is in a band or a wide orbital there, which gains too much by exchange with itself in so small a cell.", "At a charge of +1 the defect was also relaxed from the structure and spin that it has in HSE06, which gave no clearly lower state that it holds tightly.", "With r²SCAN, VASP also relaxed the states that are stable or nearly so in a larger supercell, of 140 atoms whose images lie 13.6 Å apart, and corrected them likewise. That changed their energies by −0.14 eV at +2, −0.04 eV at +1 and 0.00 eV at 0. In that cell they and the perfect crystal were last relaxed with four k-points in place of one, which by itself changed their energies by up to 0.02 eV. DD-RSH-CAM wasn't run in that cell, and its energies at those charges are given the same changes. Any other charge takes the change of the nearest one that was repeated.", "The defect is neutral at every Fermi level, with no level found in the gap. No positive state was found to be stable in the gap (though the crossing (+1/0) lies only 0.09 eV inside the valence band). No negative state was found to be stable in the gap (though the crossing (0/−1) lies only 0.43 eV inside the conduction band).", "Counting from the valence-band top, the study from r²SCAN's energies, in HSE06's gap of 0.7 eV, has (+2/+1) at 0.25 eV; (+1/0) not settled. That puts (+2/+1) 0.43 eV below HSE06's conduction-band bottom.", "At a charge of 0, with four unpaired electrons and 82% of the atoms' spin on one Co, it has 4 N at 1.99 Å, where In had 4 N at 2.16 Å.", "In DD-RSH-CAM some of the charge is in a band at a charge of −2, so that state is left out.", "The defect's own relaxation in DD-RSH-CAM gained 0.02 eV at +2, 0.21 eV at +1, 0.05 eV at 0 and 0.09 eV at −1.", "Where Co has a partly filled d or f shell, its levels are less sure, since its starting structures and spins come from semilocal functionals, and a hybrid too can misplace such a shell.", "These further numbers aren't settled. Another state at a charge of +1 isn't counted, since some of the charge is in a band. If it is counted, then by DD-RSH-CAM's own states, at +2, +1, 0, −1 and −2, (+1/0) lies 0.07 eV above the valence-band top. The energy of so spread a hole depends on the cell. At its one k-point, the perfect crystal's highest filled level lies 0.19 eV below the valence-band top, and the hole gains up to 0.24 eV by exchange with itself."]}, "run_times": ["HSE06 single point, with a search for lower states, in our DFT code (72 atoms): 301 s on 8 vCPUs (AMD EPYC).", "HSE06 relaxation, with a search for lower states, in our DFT code, 11 runs (72 atoms): 306 to 5,905 s each on 8 vCPUs (AMD EPYC, Intel Xeon).", "HSE06 band edges of the host in our DFT code (4 atoms): 7 s on 16 vCPUs (AMD EPYC).", "HSE06 relaxation of the host's own cell in our DFT code (4 atoms): 11 s on 8 vCPUs (AMD EPYC).", "DD-RSH-CAM single point, with a search for lower states, in our DFT code (72 atoms): 409 s on 8 vCPUs (AMD EPYC).", "DD-RSH-CAM relaxation, with a search for lower states, in our DFT code, 11 runs (72 atoms): 298 to 11,368 s each on 8 vCPUs (AMD EPYC, Intel Xeon).", "DD-RSH-CAM band edges of the host in our DFT code, 2 runs (4 atoms): 10 to 19 s each on 16 vCPUs (AMD EPYC, Intel Xeon).", "DD-RSH-CAM relaxation of the host's own cell in our DFT code (4 atoms): 12 s on 8 vCPUs (AMD EPYC).", "HSE06 single point of a reference in our DFT code, 2 runs (1 to 2 atoms): 24 to 349 s each on 8 vCPUs (AMD EPYC).", "r²SCAN single point, with a search for lower states, in our DFT code, 3 runs (72 atoms): 78 to 150 s each on 8 vCPUs (AMD EPYC, Intel Xeon).", "r²SCAN single point of a reference in our DFT code, 2 runs (1 to 2 atoms): 5 to 28 s each on 8 vCPUs (AMD EPYC)."]}